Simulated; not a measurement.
{"formula": "V3SnN", "space_group": "Cmcm", "property": "magnetocrystalline anisotropy and orbital moments", "method": {"name": "r²SCAN with spin–orbit coupling, in the projected form, by second variation, summed by tetrahedra, without the spins' canting", "program": "dft", "known_error": "On 20 ferromagnetic metals in our tests, given their measured structures and orders, it had the measured easy direction for 16 and the anisotropy constant within a factor of two for 10, but another order can reverse its sign. r²SCAN has no unique form for spins that can tilt. On 60 random magnets with small cells, in the DFT code but with smearing, older PAW data and coarser k-meshes, the spin–orbit part in its multicollinear form, which we trust less, differed from the projected form's by a median of 21%, and had the other sign for 6."}, "notes": ["In the calculated order, spins are opposed in all of the V2–V2 pairs at 2.56 Å and in all of the V1–V2 pairs at 2.71 Å. An element's sites are numbered as they come in the structure. The real crystal's pattern can be another.", "The anisotropy is for 0 K, and includes the dipolar energy. We haven't tested the orbital moments against measurements.", "The remaining notes are on the crystal's structure and ground state.", "r²SCAN can give a metal moments that are too large, or that the real one lacks, and can choose the wrong order."], "values": {"anisotropy_constant_MJ_per_m3": 0.0013, "anisotropy_energy_meV_per_magnetic_atom": 0.0002, "hard_axis": "c", "direction_is_clear_of_the_k_point_error": false, "orbital_moments_μB": {"spins along b": {"V1": -0.01, "V2": -0.01}, "spins along a": {"V1": -0.015, "V2": -0.011}}}, "structure": {"cell": {"a": 3.087, "b": 11.343, "c": 7.873}, "sites": [["V", "4c", 0, 0.03, 0.25], ["V", "8f", 0, 0.3922, 0.0488], ["Sn", "4c", 0, 0.7388, 0.25], ["N", "4a", 0, 0, 0]], "relaxed_in": "r²SCAN", "starting_structure": "a calculated one from the Open Quantum Materials Database"}, "ground_state": {"method": "r²SCAN", "program": "dft", "energy_above_hull_meV_per_atom": 104, "magnetic_order": "antiferromagnetic", "kind_of_order_is_decided_in_this_method": false}, "notes_on_the_results": {"notes": ["Spin–orbit coupling is added to the collinear state by second variation. In r²SCAN the spin moments within atomic spheres are V1 ±0.95, V2 ±1.01, Sn ±0.07 μB.", "The easiest direction comes out as b. Spins along a cost 0.0002 meV per magnetic atom more, and along c, the hardest, 0.0400. The barrier between the first two is K = 0.0013 MJ/m³, to within about 0.0074 from the k-points and how they are summed. K is too near its error, so which direction is easier isn't settled.", "In meV per magnetic atom, the energy along a less that along b is made of +0.0172 from spin–orbit coupling in second variation with smearing, +0.0016 from removing the smearing and −0.0186 from the dipolar fields between the atoms (without a sample's shape). Half the change in each element's spin–orbit energy is V +0.0273, Sn −0.0098, N +0.0002. That splits what two elements cause together equally between them, and would add up to the first part if second order were exact.", "Orbital moments are means over a site's atoms, projected on orthogonalised (Löwdin) atomic orbitals, in second variation, and positive where parallel to the atom's spin.", "The dipolar part is summed over the spin density of the run without spin–orbit coupling. It leaves out each atom's field on itself, taking an atom to be all the points that lie nearest to it. With touching spheres as the atoms, it would be −0.0167 meV per magnetic atom, in place of −0.0186.", "In its projected form, r²SCAN sees the spin density only along the direction that is being tested, so a tilt of the spins away from that direction has no exchange field. Symmetry lets the spins cant when they lie along some of these directions. The projected form leaves out the energy of that canting, which can exceed the whole anisotropy, and reverse its sign.", "The finest k-mesh has 1,296 points. The directions' energies are summed on it by tetrahedra, which have no smearing but converge more slowly with the k-mesh. The density, the spin and orbital moments and the elements' shares have a Gaussian smearing of 0.1 eV. The PAW data and the cutoff, of 561 eV, are the defaults of the DFT code."]}, "run_times": {"this_property": ["r²SCAN single point (20 atoms, 162 k-points, spin-polarised): 28 s on 8 vCPUs (Intel Xeon).", "NumPy and SciPy, dipolar sum over the spin density: 7 s on 8 vCPUs (Intel Xeon).", "r²SCAN single point with force-theorem magnetic anisotropy, continued from the converged state (20 atoms, 162 k-points, 1,296-point k-mesh for the non-self-consistent bands, spin-polarised): 5.9 min on 8 vCPUs (Intel Xeon).", "Together these used 52 vCPU-minutes."]}}